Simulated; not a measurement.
{"formula": "SrNiSnAs", "space_group": "Cmcm", "property": "relaxed structure and formation energy", "method": {"name": "r²SCAN", "program": "dft", "known_error": "On compounds other than oxides and halides in our tests, it missed measured formation enthalpies by 0.06 eV per atom and volumes by 1.6% on average. Its competing phases and elements may have used any of our builds. Put on one zero, their energies agreed within 0.13 meV per atom in nine of ten, but about one magnetic run in fifty ended in another state."}, "notes": ["A learned potential took the relaxation's first steps, and DFT finished it. No distortion of lower symmetry was looked for, except any that an order of spins or orbitals brings, so the crystal may be unstable against one.", "The values with spin–orbit coupling rest on a further run, with no atom moved. All the others leave it out.", "The hull is built from a list of measured and predicted phases of these elements, in the same method. Most of those were relaxed by a learned potential and then loosely by DFT, which in a few left the potential's cell as it was.", "In our tests the cohesive energies of 22 transition metals missed by 0.4 eV per atom on average, and a compound carries its elements' errors in proportion.", "The states at the Fermi level are averaged over about 0.1 eV.", "Our list of phases has no other structure of this formula, so none was compared.", "r²SCAN puts grey tin, the reference for Sn, about 0.1 eV per atom too far below white tin, the metal (against the real difference in Mehl et al., arXiv:2010.07168). So a metal's formation energy can be about 0.1 eV too high for each Sn atom, as our fit to measured intermetallics also finds, with a wide scatter. That changes its energy above the hull only where elemental Sn is a competing phase."], "structure": {"cell": {"a": 4.461, "b": 17.584, "c": 4.475}, "sites": [["Sr", "4c", 0, 0.0962, 0.25], ["Ni", "4c", 0, 0.3268, 0.25], ["Sn", "4c", 0, 0.7493, 0.25], ["As", "4c", 0, 0.4569, 0.25]], "relaxed_in": "r²SCAN", "before_relaxation": {"source": "a calculated one from the Open Quantum Materials Database", "space_group": "Cmcm", "cell": {"a": 4.483, "b": 17.632, "c": 4.537}, "sites": [["Sr", "4c", 0, 0.0967, 0.25], ["Ni", "4c", 0, 0.3272, 0.25], ["Sn", "4c", 0, 0.7487, 0.25], ["As", "4c", 0, 0.4586, 0.25]]}}, "values": {"formation_energy_eV_per_atom": -0.68, "energy_above_hull_meV_per_atom": 80, "cohesive_energy_eV_per_atom": 3.82, "band_gap_eV": 0.0, "states_at_fermi_level_per_eV_per_atom": 0.51, "unenhanced_sommerfeld_coefficient_mJ_per_K2_per_mol_of_atoms": 1.2, "density_g_per_cm3": 6.43, "volume_Å3_per_atom": 21.94, "magnetic_order": "none", "formation_energy_with_spin_orbit_eV_per_atom": -0.679, "band_gap_with_spin_orbit_eV": 0.0, "states_at_fermi_level_with_spin_orbit_per_eV_per_atom": 0.51, "dimensions_of_bonding": 3, "is_polar": false, "nearest_neighbours_Å": {"Ni–As": 2.29, "Ni–Sn": 2.61, "Sr–As": 3.29}, "neighbours": {"Sr": "6 As (4 at 3.29 and 2 at 3.31 Å), 4 Ni at 3.44 Å and 4 Sn (2 at 3.49 and 2 at 3.52 Å)", "Ni": "1 As at 2.29 Å and 4 Sn at 2.61 Å", "Sn": "4 Ni at 2.61 Å, 4 Sn at 3.16 Å and 4 Sr (2 at 3.49 and 2 at 3.52 Å) [distorted cuboctahedron]", "As": "1 Ni at 2.29 Å, 2 As at 2.70 Å and 6 Sr (4 at 3.29 and 2 at 3.31 Å)"}, "lowest_mixture_of_other_formulas": [{"formula": "Ni6Sn5", "space_group": "C2/c", "share_of_atoms": 0.458, "formation_energy_eV_per_atom": -0.226, "structure_is_from": "our own calculations"}, {"formula": "SrAs", "space_group": "P-62m", "share_of_atoms": 0.214, "formation_energy_eV_per_atom": -1.291, "structure_is_from": "the Materials Project"}, {"formula": "Sr14Sn3As12", "space_group": "R3", "share_of_atoms": 0.173, "formation_energy_eV_per_atom": -1.223, "structure_is_from": "the Materials Project"}, {"formula": "Sr5Sn2As6", "space_group": "Pbam", "share_of_atoms": 0.155, "formation_energy_eV_per_atom": -1.085, "structure_is_from": "the Materials Project"}], "energy_above_that_mixture_meV_per_atom": 80}, "notes_on_the_results": {"notes": ["Through its 6 As, Sr shares faces with 4 Sr, edges with 6 Sr, and corners with 4 Sr (Sr–As–Sr 147°). That count leaves out Ni and Sn.", "The formation energy is relative to fcc Sr (ferromagnetic in r²SCAN, unlike the real metal; the moments lower that metal by about 8 meV per Sr atom), ferromagnetic fcc Ni, grey Sn and black As (not its usual form).", "No lower state came from starting with parallel or opposed spins."]}, "run_times": {"relaxation_and_ground_state": ["The learned potential PET-OMat, first guess at the structure, which DFT may not use (8 atoms): 19 s on 4 vCPUs (AMD EPYC).", "r²SCAN single point, 9 runs (8 atoms): from 10 s (288 k-points, light settings) to 25 s (540 k-points) on 4 vCPUs (AMD EPYC), summing to 2.3 min.", "r²SCAN single point, 4 runs (16 atoms, spin-polarised, light settings): from 9 s (120 k-points) to 24 s (144 k-points) on 16 vCPUs (AMD EPYC), summing to 55 s.", "r²SCAN relaxation (8 atoms, 216 k-points, 5 steps): 10 s on 16 vCPUs (AMD EPYC).", "r²SCAN single point with band energies (8 atoms, 280 k-points, bands at 238 k-points): 9 s on 16 vCPUs (AMD EPYC).", "r²SCAN single point with density of states (8 atoms, 100 k-points, 800-point k-mesh for the density of states): 25 s on 4 vCPUs (AMD EPYC).", "r²SCAN+SOC single point with density of states (8 atoms, 100 k-points, 800-point k-mesh for the density of states): 24 s on 16 vCPUs (AMD EPYC).", "Together these used 38 vCPU-minutes."]}}